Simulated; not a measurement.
{"material": "HfH₂ on 4H-SiC(0001)", "family": "contacts to silicon carbide", "design": {"semiconductor": "4H-SiC", "face": "(0001)", "contact": "HfH2"}, "name": "HfH₂ on 4H-SiC(0001)", "semiconductor": "4H-SiC", "semiconductor_face": "(0001)", "contact": "HfH2", "contact_structure": "relaxed from COD 2310961", "contact_space_group": "I4/mmm", "spin": "none, so any magnetic order is left out", "terminating_element": null, "segregated_element": null, "method": "Periodic cells of alternating semiconductor and contact, each with two interfaces and its own orientation of the contact, which takes the strain. The learned potential PET-MAD chose each cell's endings and arrangement. Our DFT code then relaxed all but the semiconductor's middle in r²SCAN (PAW, 480 eV). A barrier joins r²SCAN's Fermi level to the bulk's HSE06 band edges through the electrostatic potential in that middle, with spin–orbit coupling in the valence edge. It is the named face's, and the interface energy is the mean of that face's and the opposite one's. The interface energy is against the bulk semiconductor and the strained contact, whose strain energy is the learned potential's, at the chemical potentials given, which are in the middle of any range that is left free, and against the pure element for any added atoms. That with no reservoir has each cell at the potentials that favour it least, of those that the two crystals allow. A relaxation has settled once its forces are under 0.12 eV/Å and the next step promises under 0.03 eV, or once they are under 0.35 eV/Å and two steps have gained under 0.03 eV.", "check_against_measurements": {"summary": "This method failed its comparison with measurements on such contacts. Against 8 published barriers of cleanly laid or reacted contacts on bare 6H-SiC, it was 0.39 eV off (root mean square), and 0.18 eV too high on average. Seven more, on oxygen-covered 3C-SiC, were 0.71 eV too low. Over all 15, the difference between two contacts was 0.51 eV off, which is worse than the 0.41 eV of predicting none, and had the right sign in only 12 of 23 pairs that differ by 0.2 eV or more. Most compounds, and interface energies, are unchecked. The calculated gaps are 0.11 to 0.14 eV under the measured ones in Hara's thesis (Kyoto University). So these values are this method's, and aren't known to be a real contact's.", "properties": {}}, "notes": ["on this polar face the barrier is rough, as the potential's slope in the semiconductor's middle is followed in a straight line to the face", "every interface is clean and at 0 K; the search lets the outer 3 to 4 Å of each crystal mix, which for a reactive metal can take up most or all of the contact, as that may be only 11 Å thick", "the search is short and can miss the lowest arrangement, and the barriers have no image lowering or band bending", "the k-mesh is shifted to leave out the zone's centre, so states at a band's very edge aren't sampled; a negative barrier means that the Fermi level lies in the band, and its size is rough", "VASP supplied the band edges' small steps from the k-mesh to the true extrema, and the spin–orbit shift", "the search could add or remove outer atoms, so the element that meets the contact needn't be the one that usually ends this face"], "caution": "Some of these results are doubtful; see the notes after them.", "electron_barrier_eV": 1.65, "hole_barrier_eV": 1.49, "hse06_band_gap_eV": 3.14, "interface_energy_J_per_m2": 1.91, "interface_energy_with_no_reservoir_J_per_m2": 2.13, "values_are": "means over the cells", "cells_without_a_result": 0, "barrier_standard_error_eV": 0.14, "barrier_standard_error_is": "from the 0.27 eV by which such a contact's cells usually scatter", "chemical_potentials_against_the_elements_eV": {"Si": -0.36, "C": -0.36, "Hf": -0.8, "H": -0.4}, "cells": [{"contact_face": "(101)", "contact_strains_percent": [3.4, -6.9], "area_angstrom2": 73.7, "formula": "C79H66Hf38Si72", "electron_barrier_eV": 1.85, "hole_barrier_eV": 1.28, "interface_energy_J_per_m2": 1.65, "rough_electron_barrier_at_the_opposite_face_eV": 0.6, "k_mesh": [4, 4, 1], "largest_force_eV_per_angstrom": 0.087, "relaxation_settled": true, "thickest_mixed_layer_angstrom": 0.6, "contact_atoms": 104, "contact_atoms_over_3.6_angstrom_from_the_semiconductors": 72, "structure_from_the_learned_potential": {"lattice_angstrom": [[-1.538, -7.991, 0.0], [9.227, 0.0, 0.0], [2.926, -4.231, 34.183]], "species": ["Hf", "Hf", "Hf", "Hf", "Hf", "Hf", "Hf", "Hf", "H", "H", "H", "H", "H", "H", "H", "H", "H", "H", "H", "H", "H", "H", "H", "H", "Hf", "Hf", "Hf", "Hf", "Hf", "Hf", "H", "C", "C", "C", "C", "C", "C", "C", "C", "C", "Si", "Si", "Si", "Si", "Si", "Si", "Si", "Si", "Si", "C", "C", "C", "C", "C", "C", "C", "C", "C", "Si", "Si", "Si", "Si", "Si", "Si", "Si", "Si", "Si", "C", "C", "C", "C", "C", "C", "C", "C", "C", "Si", "Si", "Si", "Si", "Si", "Si", "Si", "Si", "Si", "C", "C", "C", "C", "C", "C", "C", "C", "C", "Si", "Si", "Si", "Si", "Si", "Si", "Si", "Si", "Si", "C", "C", "C", "C", "C", "C", "C", "C", "C", "Si", "Si", "Si", "Si", "Si", "Si", "Si", "Si", "Si", "C", "C", "C", "C", "C", "C", "C", "C", "C", "Si", "Si", "Si", "Si", "Si", "Si", "Si", "Si", "Si", "C", "C", "C", "C", "C", "C", "C", "C", "C", "Si", "Si", "Si", "Si", "Si", "Si", "Si", "Si", "Si", "C", "C", "C", "C", "C", "C", "C", "C", "C", "Si", "Si", "Si", "Si", "Si", "Si", "Si", "Si", "Si", "H", "C", "C", "C", "C", "C", "C", "C", "H", "Hf", "H", "Hf", "Hf", "Hf", "Hf", "Hf", "Hf", "Hf", "H", "H", "H", "H", "H", "H", "H", "H", "H", "H", "H", "H", "H", "H", "Hf", "Hf", "Hf", "Hf", "Hf", "Hf", "Hf", "Hf", "H", "H", "H", "H", "H", "H", "H", "H", "H", "H", "H", "H", "H", "H", "H", "H", "Hf", "Hf", "Hf", "Hf", "Hf", "Hf", "Hf", "Hf", "H", "H", "H", "H", "H", "H", "H", "H", "H", "H", "H", "H", "H", "H", "H", "H"], "cartesian_positions_angstrom": [[-0.077, -5.466, -14.996], [5.886, -4.498, -14.972], [8.51, -2.525, -14.981], [5.222, -1.414, -14.943], [3.217, -6.425, -14.901], [1.982, -0.476, -14.884], [6.415, -7.54, -14.889], [2.575, -3.474, -14.873], [6.593, -2.746, -14.325], [0.672, -3.771, -14.293], [7.26, -5.82, -14.272], [4.525, -7.773, -14.246], [1.304, -6.726, -14.245], [0.11, -0.89, -14.197], [3.349, -1.753, -14.18], [4.058, -4.757, -14.173], [-0.042, -5.335, -13.027], [8.35, -2.74, -13.005], [5.079, -1.211, -12.916], [6.265, -4.375, -12.904], [3.313, -6.372, -12.892], [6.634, -7.651, -12.864], [1.965, -0.31, -12.825], [2.821, -3.61, -12.823], [6.475, -2.459, -12.344], [7.46, -5.947, -12.276], [1.394, -6.486, -12.262], [0.143, -1.241, -12.173], [3.221, -1.74, -12.138], [4.386, -4.705, -12.138], [4.63, -7.92, -11.42], [1.539, -2.55, -10.516], [4.638, -2.722, -10.507], [-0.011, -5.418, -10.453], [7.713, -2.627, -10.444], [3.121, 0.001, -10.429], [3.022, -5.369, -10.422], [6.128, -5.376, -10.4], [7.678, -7.943, -10.374], [6.16, -0.035, -10.325], [0.026, -3.574, -9.916], [3.009, -3.559, -9.826], [6.179, -3.591, -9.776], [4.626, -0.915, -9.766], [1.562, -0.828, -9.733], [7.706, -0.887, -9.724], [4.595, -6.253, -9.722], [1.535, -6.234, -9.66], [7.69, -6.233, -9.651], [0.012, -3.555, -7.958], [3.068, -3.548, -7.923], [6.156, -3.551, -7.894], [4.613, -0.907, -7.888], [1.54, -0.878, -7.861], [7.693, -0.887, -7.858], [4.604, -6.221, -7.857], [1.533, -6.226, -7.822], [7.685, -6.211, -7.814], [0.004, -1.792, -7.256], [4.607, -4.435, -7.256], [1.531, -4.426, -7.254], [7.706, -4.42, -7.249], [3.075, -1.783, -7.246], [6.154, -1.782, -7.239], [3.078, -7.12, -7.221], [6.143, -7.107, -7.21], [-0.005, -7.11, -7.196], [6.149, -7.104, -5.336], [-0.002, -7.106, -5.328], [7.694, -4.431, -5.359], [6.151, -1.777, -5.354], [3.076, -7.11, -5.343], [1.538, -4.436, -5.362], [0.002, -1.781, -5.362], [4.612, -4.437, -5.365], [3.077, -1.78, -5.359], [7.688, -6.21, -4.716], [1.539, -6.213, -4.718], [0.002, -3.55, -4.72], [7.691, -0.893, -4.72], [4.612, -6.214, -4.718], [3.076, -3.552, -4.723], [1.538, -0.895, -4.719], [6.152, -3.552, -4.724], [4.613, -0.894, -4.718], [7.69, -6.215, -2.836], [1.538, -6.215, -2.836], [0.0, -3.552, -2.836], [7.69, -0.888, -2.836], [4.614, -6.215, -2.836], [3.076, -3.552, -2.836], [1.538, -0.888, -2.836], [6.152, -3.552, -2.836], [4.614, -0.888, -2.836], [0.0, -5.327, -2.205], [3.076, -5.327, -2.205], [1.538, -2.664, -2.205], [0.0, 0.0, -2.205], [6.152, -5.327, -2.205], [4.614, -2.664, -2.205], [3.076, 0.0, -2.205], [7.69, -2.664, -2.205], [6.152, 0.0, -2.205], [0.0, -5.327, -0.312], [3.076, -5.327, -0.312], [1.538, -2.664, -0.312], [0.0, 0.0, -0.312], [6.152, -5.327, -0.312], [4.614, -2.664, -0.312], [3.076, 0.0, -0.312], [7.69, -2.664, -0.312], [6.152, 0.0, -0.312], [7.69, -6.215, 0.312], [1.538, -6.215, 0.312], [0.0, -3.552, 0.312], [7.69, -0.888, 0.312], [4.614, -6.215, 0.312], [3.076, -3.552, 0.312], [1.538, -0.888, 0.312], [6.152, -3.552, 0.312], [4.614, -0.888, 0.312], [7.69, -6.215, 2.199], [1.538, -6.215, 2.199], [0.0, -3.552, 2.199], [7.69, -0.888, 2.199], [4.614, -6.215, 2.199], [3.076, -3.552, 2.199], [1.538, -0.888, 2.199], [6.152, -3.552, 2.199], [4.614, -0.888, 2.199], [6.152, -7.103, 2.83], [0.0, -7.103, 2.83], [7.69, -4.44, 2.83], [6.152, -1.776, 2.83], [3.076, -7.103, 2.83], [1.538, -4.44, 2.83], [0.0, -1.776, 2.83], [4.614, -4.44, 2.83], [3.076, -1.776, 2.83], [6.175, -7.086, 4.711], [0.006, -7.101, 4.728], [7.709, -4.435, 4.716], [6.138, -1.754, 4.707], [3.089, -7.115, 4.742], [1.543, -4.453, 4.748], [-0.023, -1.776, 4.728], [4.61, -4.431, 4.702], [3.061, -1.789, 4.768], [7.711, -6.202, 5.361], [1.55, -6.237, 5.368], [0.014, -3.55, 5.362], [7.665, -0.858, 5.332], [4.639, -6.201, 5.31], [3.077, -3.582, 5.398], [1.502, -0.882, 5.357], [6.157, -3.538, 5.266], [4.603, -0.901, 5.392], [6.18, -3.522, 7.1], [4.697, -6.168, 7.165], [1.43, -0.876, 7.227], [7.612, -0.827, 7.227], [1.561, -6.282, 7.27], [7.727, -6.174, 7.272], [0.024, -3.539, 7.295], [3.082, -3.634, 7.334], [4.578, -0.928, 7.347], [7.67, -2.619, 7.693], [6.206, -5.231, 7.823], [4.516, -7.859, 7.924], [2.973, -0.091, 7.903], [1.571, -2.629, 7.893], [4.669, -2.772, 7.885], [0.076, -5.331, 7.942], [7.564, -7.936, 7.944], [3.151, -5.512, 7.962], [7.539, -2.491, 9.188], [3.644, -6.655, 9.553], [6.047, -4.57, 9.619], [5.092, -3.463, 9.648], [1.965, -2.124, 9.689], [2.535, -0.771, 9.724], [7.005, -7.73, 9.737], [0.35, -5.388, 9.757], [5.788, -1.459, 10.275], [7.626, -5.81, 10.632], [-0.353, -2.581, 10.559], [1.675, -6.952, 10.648], [5.073, -7.835, 10.82], [3.898, -2.07, 10.952], [1.138, -3.806, 10.96], [6.929, -2.908, 10.972], [0.586, -0.883, 11.009], [4.327, -5.009, 11.044], [2.389, -5.272, 11.651], [4.56, -0.259, 11.653], [-0.248, -7.126, 11.683], [5.769, -6.198, 11.738], [8.364, -4.193, 11.74], [7.82, -1.229, 11.754], [1.714, -6.912, 12.868], [7.688, -5.886, 12.911], [5.021, -7.896, 12.952], [3.848, -1.922, 12.977], [1.125, -3.908, 13.001], [7.09, -2.894, 13.026], [0.573, -0.895, 13.038], [4.409, -4.95, 13.061], [4.641, -0.201, 13.646], [-0.161, -7.175, 13.668], [1.948, -2.214, 13.687], [2.49, -5.229, 13.698], [5.198, -3.225, 13.705], [8.45, -4.204, 13.715], [5.816, -6.219, 13.723], [7.896, -1.2, 13.739], [3.903, -6.508, 14.429], [3.305, -3.528, 14.439], [2.754, -0.496, 14.384], [7.201, -7.496, 14.448], [6.582, -4.508, 14.459], [5.996, -1.504, 14.423], [0.616, -5.49, 14.422], [0.053, -2.506, 14.445], [5.919, -6.16, 15.783], [5.327, -3.164, 15.77], [3.223, -8.157, 15.723], [-0.059, -7.162, 15.74], [-0.639, -4.16, 15.774], [8.037, -1.164, 15.784], [2.638, -5.174, 15.75], [2.064, -2.183, 15.741], [4.022, -6.459, 16.474], [3.431, -3.477, 16.489], [2.865, -0.47, 16.43], [7.288, -7.454, 16.493], [6.699, -4.452, 16.512], [6.138, -1.452, 16.474], [0.742, -5.462, 16.462], [0.175, -2.467, 16.487], [2.129, -6.764, 17.158], [1.545, -3.774, 17.215], [0.981, -0.766, 17.185], [5.399, -7.744, 17.232], [4.811, -4.762, 17.238], [4.242, -1.764, 17.15], [8.088, -5.749, 17.2], [7.515, -2.747, 17.214], [4.128, -6.417, 18.523], [3.542, -3.438, 18.523], [1.438, -8.447, 18.46], [7.41, -7.411, 18.541], [6.788, -4.345, 18.553], [6.284, -1.407, 18.508], [0.823, -5.437, 18.496], [0.335, -2.439, 18.527]]}, "structure_relaxed_in_r2scan": {"lattice_angstrom": [[-1.538, -7.991, 0.0], [9.227, 0.0, 0.0], [2.959, -4.111, 34.187]], "species": ["Hf", "Hf", "Hf", "Hf", "Hf", "Hf", "Hf", "Hf", "H", "H", "H", "H", "H", "H", "H", "H", "H", "H", "H", "H", "H", "H", "H", "H", "Hf", "Hf", "Hf", "Hf", "Hf", "Hf", "H", "C", "C", "C", "C", "C", "C", "C", "C", "C", "Si", "Si", "Si", "Si", "Si", "Si", "Si", "Si", "Si", "C", "C", "C", "C", "C", "C", "C", "C", "C", "Si", "Si", "Si", "Si", "Si", "Si", "Si", "Si", "Si", "C", "C", "C", "C", "C", "C", "C", "C", "C", "Si", "Si", "Si", "Si", "Si", "Si", "Si", "Si", "Si", "C", "C", "C", "C", "C", "C", "C", "C", "C", "Si", "Si", "Si", "Si", "Si", "Si", "Si", "Si", "Si", "C", "C", "C", "C", "C", "C", "C", "C", "C", "Si", "Si", "Si", "Si", "Si", "Si", "Si", "Si", "Si", "C", "C", "C", "C", "C", "C", "C", "C", "C", "Si", "Si", "Si", "Si", "Si", "Si", "Si", "Si", "Si", "C", "C", "C", "C", "C", "C", "C", "C", "C", "Si", "Si", "Si", "Si", "Si", "Si", "Si", "Si", "Si", "C", "C", "C", "C", "C", "C", "C", "C", "C", "Si", "Si", "Si", "Si", "Si", "Si", "Si", "Si", "Si", "H", "C", "C", "C", "C", "C", "C", "C", "H", "Hf", "H", "Hf", "Hf", "Hf", "Hf", "Hf", "Hf", "Hf", "H", "H", "H", "H", "H", "H", "H", "H", "H", "H", "H", "H", "H", "H", "Hf", "Hf", "Hf", "Hf", "Hf", "Hf", "Hf", "Hf", "H", "H", "H", "H", "H", "H", "H", "H", "H", "H", "H", "H", "H", "H", "H", "H", "Hf", "Hf", "Hf", "Hf", "Hf", "Hf", "Hf", "Hf", "H", "H", "H", "H", "H", "H", "H", "H", "H", "H", "H", "H", "H", "H", "H", "H"], "cartesian_positions_angstrom": [[-0.185, -5.492, -14.993], [5.794, -4.496, -14.929], [8.402, -2.524, -14.979], [5.103, -1.444, -14.915], [3.094, -6.421, -14.897], [1.855, -0.492, -14.84], [6.273, -7.56, -14.817], [2.431, -3.493, -14.803], [6.498, -2.734, -14.289], [0.537, -3.79, -14.276], [7.171, -5.844, -14.238], [4.393, -7.778, -14.234], [1.193, -6.747, -14.229], [-0.002, -0.928, -14.137], [3.234, -1.769, -14.141], [3.968, -4.766, -14.141], [-0.088, -5.34, -13.04], [8.272, -2.773, -13.033], [4.982, -1.172, -12.912], [6.279, -4.298, -12.861], [3.287, -6.406, -12.9], [6.561, -7.684, -12.811], [1.867, -0.319, -12.792], [2.766, -3.592, -12.791], [6.457, -2.333, -12.334], [7.459, -6.017, -12.276], [1.407, -6.406, -12.271], [0.11, -1.378, -12.134], [3.144, -1.731, -12.124], [4.42, -4.651, -12.149], [4.635, -7.895, -11.442], [1.542, -2.568, -10.491], [4.654, -2.706, -10.508], [-0.014, -5.404, -10.454], [7.729, -2.633, -10.432], [3.12, 0.01, -10.426], [3.02, -5.364, -10.43], [6.129, -5.368, -10.384], [7.695, -7.94, -10.398], [6.164, -0.034, -10.345], [0.03, -3.575, -9.9], [3.022, -3.558, -9.84], [6.196, -3.586, -9.793], [4.624, -0.904, -9.777], [1.562, -0.825, -9.746], [7.717, -0.88, -9.737], [4.596, -6.244, -9.739], [1.526, -6.231, -9.676], [7.686, -6.224, -9.667], [0.009, -3.552, -7.943], [3.075, -3.545, -7.926], [6.157, -3.543, -7.897], [4.614, -0.905, -7.888], [1.54, -0.872, -7.865], [7.694, -0.88, -7.86], [4.598, -6.22, -7.863], [1.534, -6.22, -7.832], [7.684, -6.213, -7.822], [0.005, -1.787, -7.258], [4.614, -4.432, -7.262], [1.534, -4.422, -7.259], [7.702, -4.421, -7.251], [3.074, -1.782, -7.251], [6.155, -1.778, -7.243], [3.075, -7.117, -7.228], [6.14, -7.102, -7.217], [-0.004, -7.104, -7.204], [6.146, -7.103, -5.338], [-0.002, -7.104, -5.331], [7.691, -4.433, -5.356], [6.151, -1.775, -5.353], [3.074, -7.111, -5.345], [1.538, -4.435, -5.362], [0.002, -1.778, -5.36], [4.611, -4.437, -5.364], [3.075, -1.778, -5.358], [7.687, -6.211, -4.716], [1.539, -6.212, -4.718], [0.001, -3.549, -4.722], [7.691, -0.892, -4.72], [4.61, -6.213, -4.719], [3.076, -3.551, -4.723], [1.538, -0.892, -4.719], [6.151, -3.549, -4.723], [4.613, -0.893, -4.718], [7.69, -6.215, -2.836], [1.538, -6.215, -2.836], [0.0, -3.552, -2.836], [7.69, -0.888, -2.836], [4.614, -6.215, -2.836], [3.076, -3.552, -2.836], [1.538, -0.888, -2.836], [6.152, -3.552, -2.836], [4.614, -0.888, -2.836], [0.0, -5.327, -2.205], [3.076, -5.327, -2.205], [1.538, -2.664, -2.205], [0.0, 0.0, -2.205], [6.152, -5.327, -2.205], [4.614, -2.664, -2.205], [3.076, 0.0, -2.205], [7.69, -2.664, -2.205], [6.152, 0.0, -2.205], [0.0, -5.327, -0.312], [3.076, -5.327, -0.312], [1.538, -2.664, -0.312], [0.0, 0.0, -0.312], [6.152, -5.327, -0.312], [4.614, -2.664, -0.312], [3.076, 0.0, -0.312], [7.69, -2.664, -0.312], [6.152, 0.0, -0.312], [7.69, -6.215, 0.312], [1.538, -6.215, 0.312], [0.0, -3.552, 0.312], [7.69, -0.888, 0.312], [4.614, -6.215, 0.312], [3.076, -3.552, 0.312], [1.538, -0.888, 0.312], [6.152, -3.552, 0.312], [4.614, -0.888, 0.312], [7.69, -6.215, 2.199], [1.538, -6.215, 2.199], [0.0, -3.552, 2.199], [7.69, -0.888, 2.199], [4.614, -6.215, 2.199], [3.076, -3.552, 2.199], [1.538, -0.888, 2.199], [6.152, -3.552, 2.199], [4.614, -0.888, 2.199], [6.152, -7.103, 2.83], [0.0, -7.103, 2.83], [7.69, -4.44, 2.83], [6.152, -1.776, 2.83], [3.076, -7.103, 2.83], [1.538, -4.44, 2.83], [0.0, -1.776, 2.83], [4.614, -4.44, 2.83], [3.076, -1.776, 2.83], [6.169, -7.09, 4.706], [0.001, -7.1, 4.718], [7.706, -4.434, 4.707], [6.138, -1.763, 4.701], [3.083, -7.115, 4.743], [1.542, -4.457, 4.738], [-0.011, -1.785, 4.702], [4.61, -4.448, 4.708], [3.065, -1.792, 4.754], [7.702, -6.198, 5.36], [1.541, -6.237, 5.378], [0.016, -3.551, 5.353], [7.681, -0.872, 5.305], [4.635, -6.221, 5.357], [3.076, -3.584, 5.39], [1.506, -0.882, 5.336], [6.153, -3.546, 5.272], [4.605, -0.899, 5.398], [6.174, -3.535, 7.102], [4.677, -6.216, 7.227], [1.45, -0.871, 7.198], [7.665, -0.87, 7.154], [1.54, -6.274, 7.273], [7.715, -6.165, 7.262], [0.027, -3.546, 7.28], [3.079, -3.636, 7.317], [4.585, -0.929, 7.334], [7.679, -2.63, 7.668], [6.176, -5.246, 7.849], [4.634, -7.989, 7.959], [2.988, -0.074, 7.899], [1.574, -2.621, 7.862], [4.658, -2.756, 7.852], [0.054, -5.327, 7.946], [7.574, -7.931, 7.891], [3.121, -5.499, 7.968], [7.529, -2.423, 9.153], [3.312, -6.207, 9.723], [6.007, -4.512, 9.667], [5.067, -3.366, 9.643], [1.9, -2.062, 9.678], [2.503, -0.682, 9.718], [6.984, -7.66, 9.693], [0.202, -5.313, 9.78], [5.73, -1.385, 10.27], [7.516, -5.751, 10.749], [-0.419, -2.493, 10.558], [1.541, -6.845, 10.807], [4.969, -7.694, 10.66], [3.836, -1.977, 10.942], [1.032, -3.713, 10.924], [6.865, -2.81, 10.956], [0.525, -0.824, 10.948], [4.216, -4.852, 11.065], [2.274, -5.111, 11.765], [4.516, -0.156, 11.647], [-0.375, -7.08, 11.723], [5.616, -6.122, 11.71], [8.321, -4.079, 11.752], [7.745, -1.093, 11.726], [1.623, -6.802, 12.934], [7.592, -5.802, 12.952], [4.917, -7.797, 12.942], [3.776, -1.823, 12.99], [1.024, -3.783, 13.004], [7.007, -2.787, 13.026], [0.48, -0.81, 13.018], [4.302, -4.832, 13.087], [4.577, -0.096, 13.657], [-0.26, -7.097, 13.698], [1.86, -2.106, 13.703], [2.391, -5.118, 13.723], [5.133, -3.123, 13.724], [8.367, -4.102, 13.724], [5.714, -6.138, 13.699], [7.812, -1.096, 13.721], [3.804, -6.398, 14.451], [3.229, -3.414, 14.453], [2.671, -0.401, 14.407], [7.093, -7.398, 14.459], [6.503, -4.426, 14.468], [5.923, -1.404, 14.431], [0.519, -5.403, 14.455], [-0.025, -2.405, 14.459], [5.823, -6.053, 15.78], [5.229, -3.054, 15.793], [3.119, -8.053, 15.735], [-0.16, -7.056, 15.77], [-0.748, -4.055, 15.792], [7.941, -1.059, 15.789], [2.532, -5.064, 15.784], [1.973, -2.078, 15.766], [3.942, -6.353, 16.472], [3.344, -3.381, 16.519], [2.773, -0.368, 16.461], [7.188, -7.352, 16.522], [6.606, -4.349, 16.52], [6.05, -1.338, 16.489], [0.645, -5.347, 16.5], [0.088, -2.366, 16.5], [2.04, -6.659, 17.162], [1.462, -3.665, 17.266], [0.899, -0.666, 17.225], [5.309, -7.636, 17.26], [4.732, -4.663, 17.269], [4.156, -1.661, 17.166], [7.985, -5.648, 17.223], [7.426, -2.641, 17.224], [4.036, -6.308, 18.532], [3.44, -3.338, 18.546], [1.359, -8.338, 18.478], [7.309, -7.311, 18.565], [6.686, -4.251, 18.579], [6.188, -1.294, 18.512], [0.728, -5.315, 18.516], [0.255, -2.316, 18.561]]}}, {"contact_face": "(100)", "contact_strains_percent": [0.3, -1.4], "area_angstrom2": 73.7, "formula": "C81H80Hf40Si81", "electron_barrier_eV": 1.43, "hole_barrier_eV": 1.71, "interface_energy_J_per_m2": 2.06, "rough_electron_barrier_at_the_opposite_face_eV": 1.82, "k_mesh": [4, 4, 1], "largest_force_eV_per_angstrom": 0.078, "relaxation_settled": true, "thickest_mixed_layer_angstrom": 0.0, "contact_atoms": 120, "contact_atoms_over_3.6_angstrom_from_the_semiconductors": 90, "structure_from_the_learned_potential": {"lattice_angstrom": [[-1.538, -7.991, 0.0], [9.227, 0.0, 0.0], [-2.423, -2.406, 37.377]], "species": ["Hf", "H", "Hf", "Hf", "H", "H", "H", "H", "H", "H", "Hf", "Hf", "H", "H", "H", "H", "H", "H", "H", "H", "H", "H", "H", "H", "H", "Hf", "Hf", "Hf", "Hf", "Hf", "C", "C", "C", "C", "C", "C", "C", "C", "C", "Si", "Si", "Si", "Si", "Si", "Si", "Si", "Si", "Si", "C", "C", "C", "C", "C", "C", "C", "C", "C", "Si", "Si", "Si", "Si", "Si", "Si", "Si", "Si", "Si", "C", "C", "C", "C", "C", "C", "C", "C", "C", "Si", "Si", "Si", "Si", "Si", "Si", "Si", "Si", "Si", "C", "C", "C", "C", "C", "C", "C", "C", "C", "Si", "Si", "Si", "Si", "Si", "Si", "Si", "Si", "Si", "C", "C", "C", "C", "C", "C", "C", "C", "C", "Si", "Si", "Si", "Si", "Si", "Si", "Si", "Si", "Si", "C", "C", "C", "C", "C", "C", "C", "C", "C", "Si", "Si", "Si", "Si", "Si", "Si", "Si", "Si", "Si", "C", "C", "C", "C", "C", "C", "C", "C", "C", "Si", "Si", "Si", "Si", "Si", "Si", "Si", "Si", "Si", "C", "C", "C", "C", "C", "C", "C", "C", "C", "Si", "Si", "Si", "Si", "Si", "Si", "Si", "Si", "Si", "C", "C", "C", "C", "C", "C", "C", "C", "C", "Si", "Si", "Si", "Si", "Si", "Si", "Si", "Si", "Si", "Hf", "Hf", "Hf", "Hf", "H", "H", "H", "Hf", "H", "H", "H", "H", "H", "H", "H", "Hf", "Hf", "H", "H", "H", "H", "Hf", "Hf", "H", "H", "Hf", "H", "H", "H", "H", "Hf", "Hf", "Hf", "Hf", "Hf", "H", "H", "H", "H", "H", "H", "H", "H", "H", "H", "Hf", "Hf", "Hf", "Hf", "Hf", "H", "H", "H", "H", "H", "H", "H", "H", "H", "H", "Hf", "Hf", "Hf", "Hf", "Hf", "H", "H", "H", "H", "H", "H", "H", "H", "H", "H", "Hf", "Hf", "Hf", "Hf", "Hf", "H", "H", "H", "H", "H", "H", "H", "H", "H", "H"], "cartesian_positions_angstrom": [[7.432, -0.021, -14.216], [-0.979, -5.259, -14.193], [-0.612, -3.272, -14.196], [0.626, -6.501, -14.191], [4.255, -6.812, -14.137], [7.03, -2.022, -14.136], [-0.174, -1.27, -14.153], [1.033, -4.488, -14.129], [1.786, -0.495, -14.142], [6.297, -6.023, -14.14], [4.656, -4.818, -14.136], [3.432, -1.681, -14.124], [2.998, -3.663, -14.097], [2.303, -7.651, -14.082], [5.098, -2.819, -14.044], [6.309, -0.402, -12.761], [3.488, -5.284, -12.715], [7.563, -3.69, -12.638], [2.38, -2.203, -12.61], [6.851, -7.669, -12.607], [-0.38, -6.971, -12.6], [0.289, -2.901, -12.56], [5.679, -4.381, -12.546], [1.516, -6.132, -12.51], [4.423, -1.196, -12.491], [0.827, -0.965, -12.314], [7.292, -5.68, -12.292], [1.81, -4.196, -12.169], [6.129, -2.245, -12.097], [3.162, -7.21, -12.104], [-0.038, -5.264, -10.48], [1.567, -7.99, -10.459], [3.017, -5.356, -10.451], [1.524, -2.654, -10.437], [6.077, -0.025, -10.429], [7.607, -2.607, -10.383], [0.06, -0.001, -10.379], [4.695, -2.707, -10.372], [6.235, -5.385, -10.327], [-0.075, -3.505, -9.835], [4.64, -6.207, -9.827], [7.678, -0.847, -9.814], [1.466, -6.218, -9.807], [3.142, -3.543, -9.811], [4.59, -0.941, -9.742], [1.611, -0.885, -9.732], [6.175, -3.619, -9.692], [7.756, -6.241, -9.683], [-0.015, -3.539, -7.905], [4.602, -6.217, -7.904], [3.074, -3.561, -7.901], [1.518, -6.217, -7.894], [7.683, -0.869, -7.891], [1.555, -0.896, -7.854], [4.603, -0.897, -7.854], [7.712, -6.221, -7.818], [6.157, -3.564, -7.818], [1.524, -4.436, -7.28], [3.066, -7.1, -7.267], [-0.009, -1.772, -7.263], [6.143, -7.099, -7.248], [6.157, -1.771, -7.245], [4.606, -4.45, -7.246], [3.081, -1.795, -7.233], [7.705, -4.436, -7.224], [0.015, -7.113, -7.219], [6.148, -7.1, -5.35], [0.006, -7.108, -5.335], [7.695, -4.439, -5.336], [6.154, -1.773, -5.348], [3.074, -7.102, -5.361], [1.535, -4.439, -5.367], [-0.002, -1.773, -5.358], [4.609, -4.444, -5.35], [3.077, -1.784, -5.343], [7.69, -6.217, -4.724], [1.541, -6.213, -4.728], [0.003, -3.549, -4.728], [7.689, -0.886, -4.728], [4.61, -6.217, -4.727], [3.072, -3.558, -4.727], [1.538, -0.893, -4.725], [6.151, -3.552, -4.728], [4.614, -0.887, -4.729], [7.69, -6.215, -2.836], [1.538, -6.215, -2.836], [0.0, -3.552, -2.836], [7.69, -0.888, -2.836], [4.614, -6.215, -2.836], [3.076, -3.552, -2.836], [1.538, -0.888, -2.836], [6.152, -3.552, -2.836], [4.614, -0.888, -2.836], [0.0, -5.327, -2.205], [3.076, -5.327, -2.205], [1.538, -2.664, -2.205], [0.0, 0.0, -2.205], [6.152, -5.327, -2.205], [4.614, -2.664, -2.205], [3.076, 0.0, -2.205], [7.69, -2.664, -2.205], [6.152, 0.0, -2.205], [0.0, -5.327, -0.312], [3.076, -5.327, -0.312], [1.538, -2.664, -0.312], [0.0, 0.0, -0.312], [6.152, -5.327, -0.312], [4.614, -2.664, -0.312], [3.076, 0.0, -0.312], [7.69, -2.664, -0.312], [6.152, 0.0, -0.312], [7.69, -6.215, 0.312], [1.538, -6.215, 0.312], [0.0, -3.552, 0.312], [7.69, -0.888, 0.312], [4.614, -6.215, 0.312], [3.076, -3.552, 0.312], [1.538, -0.888, 0.312], [6.152, -3.552, 0.312], [4.614, -0.888, 0.312], [7.69, -6.215, 2.199], [1.538, -6.215, 2.199], [0.0, -3.552, 2.199], [7.69, -0.888, 2.199], [4.614, -6.215, 2.199], [3.076, -3.552, 2.199], [1.538, -0.888, 2.199], [6.152, -3.552, 2.199], [4.614, -0.888, 2.199], [6.152, -7.103, 2.83], [0.0, -7.103, 2.83], [7.69, -4.44, 2.83], [6.152, -1.776, 2.83], [3.076, -7.103, 2.83], [1.538, -4.44, 2.83], [0.0, -1.776, 2.83], [4.614, -4.44, 2.83], [3.076, -1.776, 2.83], [6.152, -7.104, 4.726], [-0.0, -7.098, 4.728], [7.687, -4.439, 4.73], [6.15, -1.777, 4.733], [3.076, -7.106, 4.729], [1.542, -4.437, 4.726], [0.004, -1.772, 4.726], [4.615, -4.44, 4.726], [3.076, -1.77, 4.728], [7.685, -6.217, 5.352], [1.541, -6.213, 5.347], [0.002, -3.55, 5.341], [7.692, -0.889, 5.347], [4.615, -6.216, 5.346], [3.081, -3.546, 5.345], [1.54, -0.879, 5.35], [6.147, -3.554, 5.356], [4.612, -0.889, 5.358], [0.008, -3.549, 7.226], [4.616, -6.218, 7.236], [7.693, -0.896, 7.239], [3.085, -3.542, 7.234], [1.544, -6.206, 7.239], [1.544, -0.874, 7.245], [7.679, -6.224, 7.248], [6.141, -3.559, 7.257], [4.611, -0.887, 7.26], [-0.007, -5.325, 7.846], [7.693, -2.677, 7.858], [6.16, 0.0, 7.863], [1.548, -2.654, 7.855], [3.088, -5.312, 7.86], [1.54, -7.972, 7.879], [9.224, -0.012, 7.882], [6.143, -5.339, 7.882], [4.609, -2.662, 7.895], [1.559, -2.633, 9.734], [7.692, -2.71, 9.743], [3.101, -5.292, 9.747], [-0.022, -5.329, 9.729], [6.168, -0.007, 9.755], [9.216, -0.024, 9.799], [6.124, -5.357, 9.799], [1.541, -7.948, 9.808], [4.599, -2.657, 9.833], [1.545, -6.12, 10.363], [4.632, -0.848, 10.376], [0.027, -3.55, 10.396], [6.164, -3.575, 10.383], [7.692, -6.23, 10.393], [7.652, -0.964, 10.41], [1.55, -0.874, 10.41], [4.568, -6.248, 10.441], [3.032, -3.542, 10.461], [6.24, -5.512, 12.59], [4.915, -2.487, 12.594], [-0.098, -0.653, 12.638], [2.063, -7.396, 12.671], [4.559, -4.449, 12.788], [5.89, -7.538, 12.8], [3.267, -1.362, 12.842], [1.038, -4.086, 12.866], [2.579, -5.377, 12.895], [5.316, -0.48, 12.887], [0.531, -6.057, 12.924], [1.368, -2.07, 12.925], [-0.54, -2.745, 12.932], [6.612, -3.569, 12.938], [7.824, -6.723, 13.024], [6.395, -0.02, 14.44], [3.626, -4.87, 14.488], [3.184, -6.856, 14.466], [5.286, -6.019, 14.459], [8.06, -1.18, 14.48], [5.966, -2.006, 14.474], [7.621, -3.165, 14.518], [2.374, -1.648, 14.552], [4.017, -2.856, 14.502], [1.223, -7.631, 14.558], [-0.389, -6.391, 14.6], [7.222, -5.17, 14.552], [0.006, -4.404, 14.591], [0.776, -0.408, 14.587], [2.02, -3.626, 14.597], [6.213, -5.607, 16.244], [8.99, -0.809, 16.262], [2.246, -7.216, 16.257], [1.011, -4.008, 16.31], [4.998, -2.416, 16.229], [7.836, -6.806, 16.322], [1.39, -2.013, 16.308], [5.407, -0.424, 16.221], [2.638, -5.221, 16.263], [6.618, -3.616, 16.267], [4.594, -4.406, 16.255], [5.828, -7.602, 16.24], [0.63, -6.0, 16.334], [8.615, -2.8, 16.295], [3.38, -1.214, 16.29], [3.616, -4.816, 18.004], [6.377, -0.026, 17.978], [-0.386, -6.414, 18.034], [7.603, -3.222, 18.0], [2.389, -1.612, 18.021], [5.237, -6.023, 17.987], [8.002, -1.227, 17.998], [1.248, -7.61, 18.002], [0.007, -4.419, 18.029], [4.013, -2.82, 17.98], [1.998, -3.605, 18.033], [3.22, -6.808, 18.002], [7.209, -5.214, 17.995], [5.98, -2.016, 17.98], [0.76, -0.414, 18.008], [1.002, -4.027, 19.756], [2.231, -7.221, 19.741], [6.218, -5.631, 19.722], [4.991, -2.431, 19.714], [8.992, -0.834, 19.727], [2.631, -5.226, 19.75], [5.39, -0.436, 19.716], [7.85, -6.831, 19.757], [6.616, -3.638, 19.73], [1.396, -2.031, 19.753], [8.599, -2.828, 19.739], [0.604, -6.019, 19.771], [4.592, -4.424, 19.751], [3.369, -1.221, 19.76], [5.827, -7.624, 19.723], [7.612, -3.266, 21.471], [-0.386, -6.45, 21.514], [3.603, -4.833, 21.515], [2.375, -1.639, 21.514], [6.377, -0.046, 21.464], [0.014, -4.459, 21.484], [1.238, -7.641, 21.469], [5.218, -6.044, 21.427], [3.994, -2.842, 21.431], [7.993, -1.266, 21.43], [6.007, -2.037, 21.413], [7.218, -5.25, 21.448], [1.986, -3.628, 21.49], [0.751, -0.448, 21.466], [3.221, -6.824, 21.463]]}, "structure_relaxed_in_r2scan": {"lattice_angstrom": [[-1.538, -7.991, 0.0], [9.227, 0.0, 0.0], [-2.383, -2.333, 37.538]], "species": ["Hf", "H", "Hf", "Hf", "H", "H", "H", "H", "H", "H", "Hf", "Hf", "H", "H", "H", "H", "H", "H", "H", "H", "H", "H", "H", "H", "H", "Hf", "Hf", "Hf", "Hf", "Hf", "C", "C", "C", "C", "C", "C", "C", "C", "C", "Si", "Si", "Si", "Si", "Si", "Si", "Si", "Si", "Si", "C", "C", "C", "C", "C", "C", "C", "C", "C", "Si", "Si", "Si", "Si", "Si", "Si", "Si", "Si", "Si", "C", "C", "C", "C", "C", "C", "C", "C", "C", "Si", "Si", "Si", "Si", "Si", "Si", "Si", "Si", "Si", "C", "C", "C", "C", "C", "C", "C", "C", "C", "Si", "Si", "Si", "Si", "Si", "Si", "Si", "Si", "Si", "C", "C", "C", "C", "C", "C", "C", "C", "C", "Si", "Si", "Si", "Si", "Si", "Si", "Si", "Si", "Si", "C", "C", "C", "C", "C", "C", "C", "C", "C", "Si", "Si", "Si", "Si", "Si", "Si", "Si", "Si", "Si", "C", "C", "C", "C", "C", "C", "C", "C", "C", "Si", "Si", "Si", "Si", "Si", "Si", "Si", "Si", "Si", "C", "C", "C", "C", "C", "C", "C", "C", "C", "Si", "Si", "Si", "Si", "Si", "Si", "Si", "Si", "Si", "C", "C", "C", "C", "C", "C", "C", "C", "C", "Si", "Si", "Si", "Si", "Si", "Si", "Si", "Si", "Si", "Hf", "Hf", "Hf", "Hf", "H", "H", "H", "Hf", "H", "H", "H", "H", "H", "H", "H", "Hf", "Hf", "H", "H", "H", "H", "Hf", "Hf", "H", "H", "Hf", "H", "H", "H", "H", "Hf", "Hf", "Hf", "Hf", "Hf", "H", "H", "H", "H", "H", "H", "H", "H", "H", "H", "Hf", "Hf", "Hf", "Hf", "Hf", "H", "H", "H", "H", "H", "H", "H", "H", "H", "H", "Hf", "Hf", "Hf", "Hf", "Hf", "H", "H", "H", "H", "H", "H", "H", "H", "H", "H", "Hf", "Hf", "Hf", "Hf", "Hf", "H", "H", "H", "H", "H", "H", "H", "H", "H", "H"], "cartesian_positions_angstrom": [[7.438, -0.044, -14.247], [-0.974, -5.276, -14.255], [-0.594, -3.278, -14.253], [0.633, -6.504, -14.236], [4.246, -6.855, -14.223], [7.027, -2.055, -14.23], [-0.166, -1.274, -14.237], [1.046, -4.496, -14.217], [1.777, -0.511, -14.199], [6.297, -6.038, -14.213], [4.647, -4.856, -14.205], [3.417, -1.696, -14.206], [2.991, -3.691, -14.177], [2.297, -7.676, -14.164], [5.069, -2.851, -14.171], [6.343, -0.441, -12.757], [3.551, -5.27, -12.713], [7.611, -3.704, -12.667], [2.412, -2.177, -12.647], [6.861, -7.654, -12.646], [-0.345, -6.963, -12.627], [0.334, -2.89, -12.641], [5.672, -4.378, -12.608], [1.574, -6.123, -12.593], [4.438, -1.225, -12.569], [0.803, -0.954, -12.337], [7.326, -5.687, -12.304], [1.854, -4.176, -12.222], [6.145, -2.329, -12.132], [3.2, -7.238, -12.122], [-0.034, -5.279, -10.466], [1.59, -7.986, -10.436], [3.019, -5.355, -10.464], [1.524, -2.656, -10.464], [6.084, -0.019, -10.427], [7.612, -2.621, -10.392], [0.059, 0.003, -10.402], [4.7, -2.697, -10.366], [6.236, -5.365, -10.341], [-0.065, -3.519, -9.832], [4.644, -6.199, -9.831], [7.677, -0.856, -9.821], [1.479, -6.216, -9.799], [3.143, -3.538, -9.819], [4.606, -0.933, -9.73], [1.623, -0.879, -9.75], [6.178, -3.609, -9.677], [7.755, -6.233, -9.688], [-0.013, -3.537, -7.904], [4.605, -6.213, -7.911], [3.076, -3.557, -7.91], [1.522, -6.212, -7.888], [7.685, -0.865, -7.898], [1.555, -0.893, -7.869], [4.61, -0.895, -7.846], [7.712, -6.224, -7.824], [6.16, -3.565, -7.812], [1.525, -4.433, -7.276], [3.067, -7.098, -7.261], [-0.008, -1.77, -7.268], [6.145, -7.099, -7.25], [6.16, -1.77, -7.24], [4.606, -4.448, -7.246], [3.081, -1.789, -7.238], [7.706, -4.438, -7.221], [0.015, -7.109, -7.223], [6.148, -7.1, -5.35], [0.006, -7.11, -5.336], [7.697, -4.44, -5.334], [6.155, -1.773, -5.344], [3.073, -7.1, -5.356], [1.536, -4.435, -5.365], [-0.001, -1.771, -5.361], [4.607, -4.443, -5.349], [3.075, -1.783, -5.346], [7.691, -6.217, -4.724], [1.539, -6.211, -4.729], [0.004, -3.547, -4.728], [7.69, -0.886, -4.727], [4.61, -6.216, -4.727], [3.072, -3.555, -4.726], [1.538, -0.893, -4.725], [6.152, -3.552, -4.728], [4.614, -0.887, -4.73], [7.69, -6.215, -2.836], [1.538, -6.215, -2.836], [0.0, -3.552, -2.836], [7.69, -0.888, -2.836], [4.614, -6.215, -2.836], [3.076, -3.552, -2.836], [1.538, -0.888, -2.836], [6.152, -3.552, -2.836], [4.614, -0.888, -2.836], [0.0, -5.327, -2.205], [3.076, -5.327, -2.205], [1.538, -2.664, -2.205], [0.0, 0.0, -2.205], [6.152, -5.327, -2.205], [4.614, -2.664, -2.205], [3.076, 0.0, -2.205], [7.69, -2.664, -2.205], [6.152, 0.0, -2.205], [0.0, -5.327, -0.312], [3.076, -5.327, -0.312], [1.538, -2.664, -0.312], [0.0, 0.0, -0.312], [6.152, -5.327, -0.312], [4.614, -2.664, -0.312], [3.076, 0.0, -0.312], [7.69, -2.664, -0.312], [6.152, 0.0, -0.312], [7.69, -6.215, 0.312], [1.538, -6.215, 0.312], [0.0, -3.552, 0.312], [7.69, -0.888, 0.312], [4.614, -6.215, 0.312], [3.076, -3.552, 0.312], [1.538, -0.888, 0.312], [6.152, -3.552, 0.312], [4.614, -0.888, 0.312], [7.69, -6.215, 2.199], [1.538, -6.215, 2.199], [0.0, -3.552, 2.199], [7.69, -0.888, 2.199], [4.614, -6.215, 2.199], [3.076, -3.552, 2.199], [1.538, -0.888, 2.199], [6.152, -3.552, 2.199], [4.614, -0.888, 2.199], [6.152, -7.103, 2.83], [0.0, -7.103, 2.83], [7.69, -4.44, 2.83], [6.152, -1.776, 2.83], [3.076, -7.103, 2.83], [1.538, -4.44, 2.83], [0.0, -1.776, 2.83], [4.614, -4.44, 2.83], [3.076, -1.776, 2.83], [6.149, -7.111, 4.727], [-0.003, -7.098, 4.723], [7.684, -4.443, 4.732], [6.147, -1.784, 4.733], [3.075, -7.107, 4.729], [1.539, -4.437, 4.724], [-0.004, -1.779, 4.722], [4.613, -4.445, 4.727], [3.073, -1.774, 4.725], [7.682, -6.22, 5.353], [1.538, -6.213, 5.348], [-0.003, -3.555, 5.349], [7.686, -0.897, 5.352], [4.614, -6.222, 5.352], [3.079, -3.549, 5.348], [1.53, -0.883, 5.339], [6.143, -3.559, 5.364], [4.611, -0.893, 5.358], [-0.002, -3.558, 7.232], [4.613, -6.227, 7.247], [7.679, -0.907, 7.245], [3.082, -3.546, 7.235], [1.539, -6.211, 7.232], [1.526, -0.878, 7.218], [7.677, -6.225, 7.253], [6.135, -3.563, 7.275], [4.606, -0.892, 7.258], [-0.0, -5.334, 7.872], [7.691, -2.687, 7.886], [6.148, -0.01, 7.888], [1.539, -2.655, 7.844], [3.079, -5.319, 7.87], [1.522, -7.983, 7.861], [9.211, -0.018, 7.863], [6.139, -5.345, 7.886], [4.598, -2.66, 7.908], [1.54, -2.633, 9.698], [7.696, -2.715, 9.778], [3.088, -5.3, 9.745], [0.002, -5.34, 9.758], [6.149, -0.012, 9.787], [9.194, -0.015, 9.777], [6.129, -5.354, 9.826], [1.504, -7.965, 9.752], [4.588, -2.648, 9.868], [1.563, -6.169, 10.426], [4.576, -0.814, 10.419], [0.055, -3.558, 10.45], [6.158, -3.568, 10.4], [7.71, -6.234, 10.374], [7.654, -0.958, 10.432], [1.52, -0.89, 10.391], [4.555, -6.24, 10.451], [2.99, -3.552, 10.48], [6.246, -5.504, 12.59], [4.831, -2.491, 12.632], [-0.075, -0.639, 12.65], [2.244, -7.28, 12.859], [4.584, -4.442, 12.85], [5.928, -7.518, 12.807], [3.337, -1.225, 12.981], [1.113, -4.012, 12.904], [2.665, -5.301, 13.026], [5.402, -0.501, 12.958], [0.655, -6.003, 13.018], [1.412, -2.014, 13.019], [-0.516, -2.72, 12.982], [6.575, -3.532, 12.963], [7.856, -6.705, 13.002], [6.457, -0.039, 14.513], [3.705, -4.821, 14.596], [3.288, -6.822, 14.568], [5.328, -6.018, 14.527], [8.091, -1.208, 14.537], [6.007, -2.017, 14.522], [7.635, -3.197, 14.546], [2.428, -1.607, 14.64], [4.073, -2.811, 14.589], [1.282, -7.597, 14.633], [-0.354, -6.384, 14.617], [7.237, -5.195, 14.585], [0.053, -4.402, 14.626], [0.807, -0.404, 14.643], [2.081, -3.601, 14.676], [6.263, -5.607, 16.317], [9.013, -0.816, 16.328], [2.312, -7.196, 16.352], [1.05, -4.003, 16.358], [5.07, -2.4, 16.319], [7.876, -6.819, 16.367], [1.422, -2.012, 16.386], [5.46, -0.411, 16.305], [2.68, -5.202, 16.36], [6.666, -3.624, 16.336], [4.664, -4.387, 16.36], [5.879, -7.596, 16.319], [0.672, -6.005, 16.374], [8.654, -2.812, 16.344], [3.445, -1.193, 16.375], [3.672, -4.801, 18.09], [6.427, -0.016, 18.071], [-0.343, -6.412, 18.084], [7.655, -3.22, 18.068], [2.441, -1.601, 18.091], [5.279, -6.016, 18.076], [8.042, -1.229, 18.078], [1.288, -7.604, 18.075], [0.047, -4.422, 18.084], [4.058, -2.808, 18.067], [2.049, -3.596, 18.089], [3.28, -6.791, 18.09], [7.263, -5.211, 18.069], [6.042, -2.008, 18.075], [0.805, -0.413, 18.075], [1.043, -4.01, 19.824], [2.275, -7.206, 19.83], [6.27, -5.608, 19.815], [5.044, -2.409, 19.817], [9.037, -0.814, 19.815], [2.666, -5.212, 19.826], [5.432, -0.417, 19.81], [7.889, -6.817, 19.822], [6.664, -3.619, 19.813], [1.432, -2.018, 19.822], [8.651, -2.803, 19.812], [0.65, -6.002, 19.826], [4.648, -4.4, 19.83], [3.421, -1.204, 19.833], [5.875, -7.597, 19.812], [7.666, -3.217, 21.551], [-0.346, -6.418, 21.576], [3.644, -4.796, 21.588], [2.419, -1.61, 21.587], [6.419, -0.003, 21.563], [0.049, -4.427, 21.552], [1.272, -7.614, 21.55], [5.258, -6.008, 21.519], [4.035, -2.809, 21.531], [8.036, -1.223, 21.524], [6.052, -1.999, 21.518], [7.266, -5.203, 21.532], [2.033, -3.595, 21.553], [0.799, -0.411, 21.545], [3.27, -6.788, 21.544]]}}, {"contact_face": "(100)", "contact_strains_percent": [0.5, -4.4], "area_angstrom2": 57.4, "formula": "C63H67Hf32Si63", "electron_barrier_eV": 1.6, "hole_barrier_eV": 1.54, "interface_energy_J_per_m2": 1.97, "rough_electron_barrier_at_the_opposite_face_eV": 1.68, "k_mesh": [6, 4, 1], "largest_force_eV_per_angstrom": 0.115, "relaxation_settled": true, "thickest_mixed_layer_angstrom": 0.0, "contact_atoms": 99, "contact_atoms_over_3.6_angstrom_from_the_semiconductors": 72, "structure_from_the_learned_potential": {"lattice_angstrom": [[0.0, 5.327, 0.0], [-10.765, -2.664, 0.0], [3.563, 2.309, 37.858]], "species": ["H", "H", "H", "H", "H", "Hf", "Hf", "H", "Hf", "Hf", "H", "H", "H", "H", "H", "H", "Hf", "H", "H", "H", "H", "Hf", "Hf", "Hf", "H", "C", "C", "C", "C", "C", "C", "C", "Si", "Si", "Si", "Si", "Si", "Si", "Si", "C", "C", "C", "C", "C", "C", "C", "Si", "Si", "Si", "Si", "Si", "Si", "Si", "C", "C", "C", "C", "C", "C", "C", "Si", "Si", "Si", "Si", "Si", "Si", "Si", "C", "C", "C", "C", "C", "C", "C", "Si", "Si", "Si", "Si", "Si", "Si", "Si", "C", "C", "C", "C", "C", "C", "C", "Si", "Si", "Si", "Si", "Si", "Si", "Si", "C", "C", "C", "C", "C", "C", "C", "Si", "Si", "Si", "Si", "Si", "Si", "Si", "C", "C", "C", "C", "C", "C", "C", "Si", "Si", "Si", "Si", "Si", "Si", "Si", "C", "C", "C", "C", "C", "C", "C", "Si", "Si", "Si", "Si", "Si", "Si", "Si", "C", "C", "C", "C", "C", "C", "C", "Si", "Si", "Si", "Si", "Si", "Si", "Si", "H", "H", "Hf", "Hf", "Hf", "H", "H", "H", "H", "H", "H", "H", "Hf", "H", "Hf", "Hf", "H", "H", "H", "Hf", "H", "Hf", "H", "H", "H", "H", "H", "H", "H", "H", "Hf", "Hf", "Hf", "Hf", "H", "H", "H", "H", "H", "H", "H", "H", "Hf", "Hf", "Hf", "Hf", "H", "H", "H", "H", "H", "H", "H", "H", "Hf", "Hf", "Hf", "Hf", "H", "H", "H", "H", "H", "H", "H", "H", "Hf", "Hf", "Hf", "Hf", "H", "H", "H", "H"], "cartesian_positions_angstrom": [[-4.385, -0.589, -14.296], [-8.396, -0.82, -14.356], [-9.814, 0.804, -14.356], [-0.374, 5.202, -14.283], [-5.734, 1.181, -14.258], [-1.038, 3.322, -14.306], [-3.714, 1.266, -14.29], [-1.681, 1.413, -14.261], [-9.127, 2.663, -14.302], [-6.365, -0.695, -14.261], [-7.068, 2.755, -14.212], [-3.057, 3.192, -14.201], [-3.038, 0.181, -12.865], [-9.93, -1.843, -12.719], [-7.126, 0.195, -12.707], [-0.348, 2.523, -12.692], [-9.13, -0.023, -12.654], [-8.442, 1.859, -12.671], [-4.419, 1.963, -12.657], [-5.546, 3.852, -12.63], [-1.501, 4.2, -12.585], [-6.406, 2.077, -12.345], [-1.298, 0.851, -12.115], [-3.355, 3.597, -12.105], [-5.999, -0.0, -11.349], [-1.635, 2.577, -10.465], [-3.039, -0.079, -10.437], [-9.222, 0.013, -10.436], [-7.609, 2.686, -10.424], [-0.047, 0.009, -10.416], [-4.648, 2.704, -10.398], [-6.124, 0.09, -10.257], [-9.216, 1.816, -9.9], [-7.698, -0.88, -9.806], [-10.752, -0.878, -9.798], [-3.133, 1.702, -9.786], [-1.506, 4.363, -9.776], [-4.605, -0.862, -9.7], [-6.152, 1.86, -9.631], [-9.226, 1.788, -7.935], [-0.011, 1.78, -7.899], [-7.688, -0.877, -7.889], [-3.091, 1.75, -7.884], [-1.538, 4.407, -7.883], [-4.605, -0.886, -7.834], [-6.145, 1.792, -7.792], [-9.228, -1.778, -7.277], [-1.536, 0.87, -7.27], [-10.748, 0.889, -7.269], [-7.714, 0.896, -7.253], [-3.068, 3.529, -7.241], [-6.163, 3.574, -7.213], [-4.608, 0.886, -7.203], [-1.537, 0.884, -5.364], [-9.228, -1.776, -5.367], [-10.76, 0.887, -5.363], [-6.155, 3.56, -5.331], [-7.697, 0.89, -5.352], [-3.073, 3.544, -5.348], [-4.611, 0.887, -5.325], [-10.763, -0.889, -4.736], [-7.698, -0.884, -4.724], [-9.23, 1.779, -4.729], [-4.611, -0.891, -4.716], [-6.158, 1.777, -4.722], [-1.532, 4.437, -4.732], [-3.069, 1.772, -4.72], [-10.765, -0.888, -2.836], [-7.69, -0.888, -2.836], [-9.227, 1.776, -2.836], [-4.614, -0.888, -2.836], [-6.152, 1.776, -2.836], [-1.538, 4.44, -2.836], [-3.076, 1.776, -2.836], [-9.227, 0.0, -2.205], [-6.152, 0.0, -2.205], [-7.69, 2.664, -2.205], [-3.076, 0.0, -2.205], [-4.614, 2.664, -2.205], [0.0, 0.0, -2.205], [-1.538, 2.664, -2.205], [-9.227, 0.0, -0.312], [-6.152, 0.0, -0.312], [-7.69, 2.664, -0.312], [-3.076, 0.0, -0.312], [-4.614, 2.664, -0.312], [0.0, 0.0, -0.312], [-1.538, 2.664, -0.312], [-10.765, -0.888, 0.312], [-7.69, -0.888, 0.312], [-9.227, 1.776, 0.312], [-4.614, -0.888, 0.312], [-6.152, 1.776, 0.312], [-1.538, 4.44, 0.312], [-3.076, 1.776, 0.312], [-10.765, -0.888, 2.199], [-7.69, -0.888, 2.199], [-9.227, 1.776, 2.199], [-4.614, -0.888, 2.199], [-6.152, 1.776, 2.199], [-1.538, 4.44, 2.199], [-3.076, 1.776, 2.199], [-1.538, 0.888, 2.83], [-9.227, -1.776, 2.83], [-10.765, 0.888, 2.83], [-6.152, 3.552, 2.83], [-7.69, 0.888, 2.83], [-3.076, 3.552, 2.83], [-4.614, 0.888, 2.83], [-1.537, 0.894, 4.723], [-9.223, -1.774, 4.727], [-10.762, 0.895, 4.724], [-6.15, 3.547, 4.736], [-7.689, 0.884, 4.734], [-3.076, 3.555, 4.729], [-4.618, 0.886, 4.735], [-10.761, -0.88, 5.335], [-7.687, -0.894, 5.358], [-9.223, 1.78, 5.35], [-4.615, -0.891, 5.355], [-6.157, 1.772, 5.36], [-1.534, 4.445, 5.339], [-3.077, 1.778, 5.338], [-10.759, -0.868, 7.215], [-3.078, 1.776, 7.224], [-1.53, 4.451, 7.23], [-9.223, 1.785, 7.246], [-7.686, -0.899, 7.262], [-4.616, -0.896, 7.263], [-6.165, 1.767, 7.267], [-1.536, 2.665, 7.842], [-10.755, -2.63, 7.847], [-3.066, 0.01, 7.848], [-9.225, 0.007, 7.864], [-4.616, 2.635, 7.875], [-6.161, -0.006, 7.884], [-7.699, 2.658, 7.912], [-1.543, 2.676, 9.723], [-10.766, -2.583, 9.736], [-9.209, 0.014, 9.752], [-3.063, 0.007, 9.763], [-4.626, 2.613, 9.782], [-6.148, -0.022, 9.812], [-7.712, 2.65, 9.85], [-4.585, -0.929, 10.236], [-1.498, 4.456, 10.241], [-9.31, 1.771, 10.412], [-10.758, -0.793, 10.454], [-7.706, -0.883, 10.451], [-3.051, 1.781, 10.48], [-6.168, 1.748, 10.481], [-4.544, -1.069, 11.758], [-1.394, 4.545, 11.771], [-8.047, 2.707, 12.676], [-5.893, -0.046, 12.728], [-0.11, 3.525, 12.954], [-6.15, 3.275, 13.025], [-8.871, 0.896, 13.026], [-4.871, 1.64, 13.053], [-10.122, 2.734, 13.066], [-0.889, 1.673, 13.128], [-2.182, 3.465, 13.176], [-3.697, -0.176, 13.212], [-2.877, 1.618, 13.262], [-7.652, -0.694, 13.224], [-0.128, 0.859, 14.754], [-5.617, 2.35, 14.75], [-7.63, 2.158, 14.721], [-6.251, 0.438, 14.733], [-0.874, 4.332, 14.782], [-8.279, 0.239, 14.77], [-10.28, 0.088, 14.778], [-2.914, 4.291, 14.824], [-4.923, -1.113, 14.762], [-8.912, -1.645, 14.747], [-3.614, 2.446, 14.878], [-2.147, 0.785, 14.891], [-7.598, -0.528, 16.542], [-4.914, 1.507, 16.519], [-10.277, -2.554, 16.554], [-2.202, 3.47, 16.585], [-8.274, 2.925, 16.496], [-5.592, -0.37, 16.501], [-0.194, 3.564, 16.541], [-2.891, 1.608, 16.604], [-8.948, 1.051, 16.546], [-6.27, 3.083, 16.538], [-0.872, 1.69, 16.543], [-3.584, -0.254, 16.59], [-7.598, 2.143, 18.275], [-4.906, -1.174, 18.274], [-10.279, 0.13, 18.304], [-2.2, 0.804, 18.327], [-8.268, 0.268, 18.29], [-5.589, 2.281, 18.282], [-0.186, 0.921, 18.304], [-2.887, 4.266, 18.329], [-8.938, -1.61, 18.277], [-6.257, 0.404, 18.279], [-0.866, 4.376, 18.302], [-3.573, 2.401, 18.332], [-7.585, -0.516, 20.045], [-4.889, 1.486, 20.036], [-10.272, -2.523, 20.063], [-2.196, 3.475, 20.083], [-8.264, 2.936, 20.034], [-5.57, -0.384, 20.032], [-0.182, 3.595, 20.056], [-2.872, 1.604, 20.074], [-8.933, 1.06, 20.05], [-6.252, 3.074, 20.035], [-0.852, 1.718, 20.073], [-3.552, -0.268, 20.082], [-7.576, 2.151, 21.776], [-4.869, -1.169, 21.776], [-10.247, 0.138, 21.786], [-2.176, 0.811, 21.814], [-8.245, 0.278, 21.83], [-5.56, 2.29, 21.775], [-0.168, 0.935, 21.845], [-2.861, 4.272, 21.855], [-8.926, -1.592, 21.782], [-6.24, 0.419, 21.77], [-0.849, 4.394, 21.806], [-3.547, 2.402, 21.811]]}, "structure_relaxed_in_r2scan": {"lattice_angstrom": [[0.0, 5.327, 0.0], [-10.765, -2.664, 0.0], [3.52, 2.219, 38.008]], "species": ["H", "H", "H", "H", "H", "Hf", "Hf", "H", "Hf", "Hf", "H", "H", "H", "H", "H", "H", "Hf", "H", "H", "H", "H", "Hf", "Hf", "Hf", "H", "C", "C", "C", "C", "C", "C", "C", "Si", "Si", "Si", "Si", "Si", "Si", "Si", "C", "C", "C", "C", "C", "C", "C", "Si", "Si", "Si", "Si", "Si", "Si", "Si", "C", "C", "C", "C", "C", "C", "C", "Si", "Si", "Si", "Si", "Si", "Si", "Si", "C", "C", "C", "C", "C", "C", "C", "Si", "Si", "Si", "Si", "Si", "Si", "Si", "C", "C", "C", "C", "C", "C", "C", "Si", "Si", "Si", "Si", "Si", "Si", "Si", "C", "C", "C", "C", "C", "C", "C", "Si", "Si", "Si", "Si", "Si", "Si", "Si", "C", "C", "C", "C", "C", "C", "C", "Si", "Si", "Si", "Si", "Si", "Si", "Si", "C", "C", "C", "C", "C", "C", "C", "Si", "Si", "Si", "Si", "Si", "Si", "Si", "C", "C", "C", "C", "C", "C", "C", "Si", "Si", "Si", "Si", "Si", "Si", "Si", "H", "H", "Hf", "Hf", "Hf", "H", "H", "H", "H", "H", "H", "H", "Hf", "H", "Hf", "Hf", "H", "H", "H", "Hf", "H", "Hf", "H", "H", "H", "H", "H", "H", "H", "H", "Hf", "Hf", "Hf", "Hf", "H", "H", "H", "H", "H", "H", "H", "H", "Hf", "Hf", "Hf", "Hf", "H", "H", "H", "H", "H", "H", "H", "H", "Hf", "Hf", "Hf", "Hf", "H", "H", "H", "H", "H", "H", "H", "H", "Hf", "Hf", "Hf", "Hf", "H", "H", "H", "H"], "cartesian_positions_angstrom": [[-4.388, -0.48, -14.407], [-8.397, -0.73, -14.453], [-9.807, 0.87, -14.378], [-0.376, 5.256, -14.37], [-5.733, 1.302, -14.324], [-1.046, 3.394, -14.339], [-3.716, 1.36, -14.343], [-1.69, 1.487, -14.331], [-9.152, 2.745, -14.355], [-6.366, -0.567, -14.326], [-7.078, 2.873, -14.369], [-3.073, 3.285, -14.298], [-3.084, 0.358, -12.828], [-9.942, -1.799, -12.749], [-7.097, 0.358, -12.757], [-0.318, 2.616, -12.712], [-9.096, 0.01, -12.671], [-8.491, 1.933, -12.737], [-4.465, 2.065, -12.729], [-5.499, 4.017, -12.699], [-1.56, 4.269, -12.64], [-6.494, 2.307, -12.418], [-1.271, 0.907, -12.148], [-3.422, 3.707, -12.159], [-6.013, 0.034, -11.338], [-1.617, 2.606, -10.467], [-3.038, -0.049, -10.43], [-9.228, 0.007, -10.456], [-7.617, 2.678, -10.436], [-0.052, 0.025, -10.421], [-4.642, 2.722, -10.42], [-6.12, 0.068, -10.248], [-9.225, 1.817, -9.898], [-7.694, -0.882, -9.804], [-10.757, -0.875, -9.788], [-3.114, 1.738, -9.792], [-1.518, 4.39, -9.777], [-4.603, -0.86, -9.694], [-6.142, 1.846, -9.668], [-9.227, 1.782, -7.94], [-0.003, 1.783, -7.892], [-7.689, -0.879, -7.893], [-3.098, 1.759, -7.886], [-1.532, 4.41, -7.878], [-4.601, -0.886, -7.832], [-6.14, 1.793, -7.818], [-9.224, -1.781, -7.274], [-1.54, 0.878, -7.272], [-10.75, 0.89, -7.26], [-7.706, 0.898, -7.259], [-3.064, 3.536, -7.235], [-6.161, 3.571, -7.218], [-4.611, 0.889, -7.208], [-1.538, 0.882, -5.368], [-9.229, -1.781, -5.366], [-10.76, 0.885, -5.357], [-6.152, 3.561, -5.334], [-7.693, 0.889, -5.356], [-3.073, 3.543, -5.344], [-4.612, 0.891, -5.329], [-10.764, -0.892, -4.734], [-7.698, -0.885, -4.726], [-9.228, 1.775, -4.728], [-4.61, -0.886, -4.717], [-6.157, 1.779, -4.722], [-1.532, 4.436, -4.729], [-3.069, 1.771, -4.72], [-10.765, -0.888, -2.836], [-7.69, -0.888, -2.836], [-9.227, 1.776, -2.836], [-4.614, -0.888, -2.836], [-6.152, 1.776, -2.836], [-1.538, 4.44, -2.836], [-3.076, 1.776, -2.836], [-9.227, 0.0, -2.205], [-6.152, 0.0, -2.205], [-7.69, 2.664, -2.205], [-3.076, 0.0, -2.205], [-4.614, 2.664, -2.205], [0.0, 0.0, -2.205], [-1.538, 2.664, -2.205], [-9.227, 0.0, -0.312], [-6.152, 0.0, -0.312], [-7.69, 2.664, -0.312], [-3.076, 0.0, -0.312], [-4.614, 2.664, -0.312], [0.0, 0.0, -0.312], [-1.538, 2.664, -0.312], [-10.765, -0.888, 0.312], [-7.69, -0.888, 0.312], [-9.227, 1.776, 0.312], [-4.614, -0.888, 0.312], [-6.152, 1.776, 0.312], [-1.538, 4.44, 0.312], [-3.076, 1.776, 0.312], [-10.765, -0.888, 2.199], [-7.69, -0.888, 2.199], [-9.227, 1.776, 2.199], [-4.614, -0.888, 2.199], [-6.152, 1.776, 2.199], [-1.538, 4.44, 2.199], [-3.076, 1.776, 2.199], [-1.538, 0.888, 2.83], [-9.227, -1.776, 2.83], [-10.765, 0.888, 2.83], [-6.152, 3.552, 2.83], [-7.69, 0.888, 2.83], [-3.076, 3.552, 2.83], [-4.614, 0.888, 2.83], [-1.536, 0.892, 4.723], [-9.223, -1.779, 4.723], [-10.762, 0.887, 4.722], [-6.151, 3.547, 4.726], [-7.69, 0.887, 4.73], [-3.065, 3.554, 4.726], [-4.612, 0.879, 4.728], [-10.758, -0.886, 5.348], [-7.688, -0.894, 5.352], [-9.229, 1.776, 5.357], [-4.609, -0.899, 5.352], [-6.151, 1.772, 5.352], [-1.526, 4.446, 5.35], [-3.076, 1.776, 5.346], [-10.75, -0.877, 7.23], [-3.075, 1.776, 7.232], [-1.526, 4.45, 7.239], [-9.221, 1.783, 7.251], [-7.689, -0.9, 7.243], [-4.608, -0.903, 7.25], [-6.158, 1.765, 7.248], [-1.53, 2.662, 7.856], [-10.749, -2.634, 7.879], [-3.066, 0.006, 7.856], [-9.213, 0.006, 7.884], [-4.618, 2.632, 7.886], [-6.156, -0.012, 7.856], [-7.692, 2.657, 7.899], [-1.537, 2.675, 9.728], [-10.76, -2.594, 9.782], [-9.18, 0.011, 9.766], [-3.068, 0.0, 9.766], [-4.626, 2.615, 9.794], [-6.142, -0.03, 9.75], [-7.693, 2.64, 9.827], [-4.602, -0.926, 10.243], [-1.507, 4.448, 10.256], [-9.28, 1.763, 10.457], [-10.741, -0.768, 10.502], [-7.663, -0.9, 10.456], [-3.052, 1.778, 10.5], [-6.17, 1.716, 10.502], [-4.606, -1.058, 11.763], [-1.437, 4.511, 11.79], [-8.092, 2.759, 12.825], [-5.878, -0.042, 12.883], [-0.115, 3.49, 12.984], [-6.176, 3.291, 13.153], [-8.898, 0.942, 13.16], [-4.888, 1.668, 13.158], [-10.17, 2.72, 13.135], [-0.904, 1.653, 13.172], [-2.208, 3.444, 13.226], [-3.738, -0.186, 13.25], [-2.901, 1.604, 13.292], [-7.7, -0.611, 13.25], [-0.142, 0.838, 14.791], [-5.63, 2.398, 14.856], [-7.636, 2.177, 14.854], [-6.274, 0.473, 14.862], [-0.873, 4.33, 14.838], [-8.292, 0.246, 14.86], [-10.288, 0.071, 14.807], [-2.918, 4.294, 14.846], [-4.931, -1.093, 14.871], [-8.909, -1.641, 14.819], [-3.621, 2.452, 14.918], [-2.162, 0.785, 14.951], [-7.597, -0.512, 16.648], [-4.918, 1.53, 16.617], [-10.286, -2.556, 16.612], [-2.202, 3.486, 16.621], [-8.282, 2.944, 16.6], [-5.605, -0.343, 16.611], [-0.185, 3.564, 16.592], [-2.9, 1.623, 16.629], [-8.958, 1.071, 16.632], [-6.285, 3.116, 16.645], [-0.879, 1.693, 16.597], [-3.587, -0.239, 16.638], [-7.602, 2.16, 18.382], [-4.905, -1.148, 18.37], [-10.287, 0.13, 18.369], [-2.203, 0.814, 18.367], [-8.284, 0.282, 18.375], [-5.601, 2.312, 18.38], [-0.194, 0.917, 18.358], [-2.888, 4.28, 18.371], [-8.957, -1.592, 18.38], [-6.273, 0.436, 18.382], [-0.881, 4.377, 18.352], [-3.587, 2.416, 18.375], [-7.599, -0.501, 20.13], [-4.897, 1.507, 20.122], [-10.286, -2.523, 20.124], [-2.208, 3.483, 20.128], [-8.283, 2.954, 20.134], [-5.592, -0.358, 20.129], [-0.193, 3.595, 20.131], [-2.888, 1.609, 20.128], [-8.957, 1.078, 20.132], [-6.277, 3.101, 20.128], [-0.878, 1.719, 20.119], [-3.575, -0.256, 20.124], [-7.605, 2.154, 21.88], [-4.894, -1.156, 21.864], [-10.28, 0.137, 21.863], [-2.21, 0.818, 21.881], [-8.288, 0.276, 21.915], [-5.593, 2.304, 21.885], [-0.202, 0.938, 21.907], [-2.88, 4.281, 21.903], [-8.969, -1.591, 21.885], [-6.273, 0.434, 21.854], [-0.879, 4.403, 21.87], [-3.577, 2.412, 21.869]]}}, {"contact_face": "(100)", "contact_strains_percent": [1.7, -5.5], "area_angstrom2": 57.4, "formula": "C63H64Hf32Si63", "electron_barrier_eV": 1.72, "hole_barrier_eV": 1.41, "interface_energy_J_per_m2": 1.97, "rough_electron_barrier_at_the_opposite_face_eV": 1.48, "k_mesh": [4, 4, 1], "largest_force_eV_per_angstrom": 0.097, "relaxation_settled": true, "thickest_mixed_layer_angstrom": 0.0, "contact_atoms": 96, "contact_atoms_over_3.6_angstrom_from_the_semiconductors": 72, "structure_from_the_learned_potential": {"lattice_angstrom": [[-1.538, 7.991, 0.0], [-6.152, -5.327, 0.0], [0.3, 2.3, 37.571]], "species": ["Hf", "Hf", "Hf", "H", "H", "H", "H", "H", "Hf", "H", "H", "H", "H", "H", "H", "H", "H", "H", "H", "Hf", "Hf", "Hf", "Hf", "C", "C", "C", "C", "C", "C", "C", "Si", "Si", "Si", "Si", "Si", "Si", "Si", "C", "C", "C", "C", "C", "C", "C", "Si", "Si", "Si", "Si", "Si", "Si", "Si", "C", "C", "C", "C", "C", "C", "C", "Si", "Si", "Si", "Si", "Si", "Si", "Si", "C", "C", "C", "C", "C", "C", "C", "Si", "Si", "Si", "Si", "Si", "Si", "Si", "C", "C", "C", "C", "C", "C", "C", "Si", "Si", "Si", "Si", "Si", "Si", "Si", "C", "C", "C", "C", "C", "C", "C", "Si", "Si", "Si", "Si", "Si", "Si", "Si", "C", "C", "C", "C", "C", "C", "C", "Si", "Si", "Si", "Si", "Si", "Si", "Si", "C", "C", "C", "C", "C", "C", "C", "Si", "Si", "Si", "Si", "Si", "Si", "Si", "C", "C", "C", "C", "C", "C", "C", "Si", "Si", "Si", "Si", "Si", "Si", "Si", "H", "Hf", "Hf", "Hf", "H", "Hf", "H", "H", "H", "H", "H", "H", "H", "H", "H", "H", "Hf", "H", "Hf", "H", "Hf", "H", "H", "Hf", "H", "H", "H", "H", "H", "Hf", "Hf", "Hf", "Hf", "H", "H", "H", "H", "H", "H", "H", "H", "Hf", "Hf", "Hf", "Hf", "H", "H", "H", "H", "H", "H", "H", "H", "Hf", "Hf", "Hf", "Hf", "H", "H", "H", "H", "H", "H", "H", "H", "Hf", "Hf", "Hf", "Hf", "H", "H", "H", "H"], "cartesian_positions_angstrom": [[-3.984, 1.486, -14.219], [-3.151, -2.485, -14.168], [-0.524, 2.315, -14.152], [-5.929, 2.148, -14.133], [-2.0, 0.865, -14.132], [-5.074, -1.795, -14.147], [-4.743, -3.81, -14.104], [-1.593, -1.161, -14.098], [-1.235, 6.032, -14.102], [-5.468, 0.124, -14.073], [-2.473, 2.847, -14.058], [-2.823, 4.752, -13.982], [-0.882, 4.117, -12.9], [-4.402, 2.571, -12.753], [-7.527, 1.838, -12.575], [-3.667, 0.589, -12.569], [-3.157, -1.477, -12.514], [-4.646, 4.56, -12.467], [-0.366, 1.419, -12.466], [-1.699, -0.091, -12.297], [-5.02, -0.86, -12.261], [-6.2, 3.393, -12.13], [-2.927, 3.603, -12.033], [-4.671, -2.667, -10.476], [-3.025, 5.305, -10.448], [-4.63, 2.742, -10.44], [-0.021, 0.028, -10.428], [-1.638, 2.683, -10.396], [-3.056, -0.07, -10.377], [-6.049, -0.049, -10.373], [-6.135, 1.729, -9.817], [-6.231, -3.507, -9.809], [-3.128, 1.738, -9.79], [-4.625, 4.504, -9.781], [-1.471, 4.459, -9.768], [-1.505, -0.956, -9.732], [-4.569, -0.938, -9.656], [-6.15, 1.779, -7.904], [-6.17, -3.543, -7.898], [-3.098, 1.77, -7.888], [-4.619, 4.457, -7.883], [-1.53, 4.44, -7.87], [-1.524, -0.901, -7.855], [-4.601, -0.907, -7.807], [-6.162, 3.558, -7.273], [-3.08, 3.551, -7.264], [-1.546, 0.89, -7.258], [-1.521, 6.212, -7.24], [-4.621, 0.892, -7.237], [-6.159, -1.787, -7.228], [-3.059, -1.784, -7.21], [-1.54, 0.887, -5.358], [-3.077, 3.55, -5.361], [-6.154, -1.779, -5.341], [-1.531, 6.216, -5.348], [-3.069, -1.778, -5.331], [-4.617, 0.888, -5.348], [-6.154, 3.552, -5.367], [-6.152, -3.555, -4.727], [-1.54, 4.438, -4.725], [-4.614, -0.889, -4.722], [-6.15, 1.779, -4.725], [-1.532, -0.887, -4.723], [-3.077, 1.776, -4.728], [-4.614, 4.434, -4.726], [-6.152, -3.552, -2.836], [-1.538, 4.44, -2.836], [-4.614, -0.888, -2.836], [-6.152, 1.776, -2.836], [-1.538, -0.888, -2.836], [-3.076, 1.776, -2.836], [-4.614, 4.44, -2.836], [-4.614, -2.664, -2.205], [-6.152, 0.0, -2.205], [-3.076, 0.0, -2.205], [-4.614, 2.664, -2.205], [0.0, 0.0, -2.205], [-1.538, 2.664, -2.205], [-3.076, 5.327, -2.205], [-4.614, -2.664, -0.312], [-6.152, 0.0, -0.312], [-3.076, 0.0, -0.312], [-4.614, 2.664, -0.312], [0.0, 0.0, -0.312], [-1.538, 2.664, -0.312], [-3.076, 5.327, -0.312], [-6.152, -3.552, 0.312], [-1.538, 4.44, 0.312], [-4.614, -0.888, 0.312], [-6.152, 1.776, 0.312], [-1.538, -0.888, 0.312], [-3.076, 1.776, 0.312], [-4.614, 4.44, 0.312], [-6.152, -3.552, 2.199], [-1.538, 4.44, 2.199], [-4.614, -0.888, 2.199], [-6.152, 1.776, 2.199], [-1.538, -0.888, 2.199], [-3.076, 1.776, 2.199], [-4.614, 4.44, 2.199], [-1.538, 0.888, 2.83], [-3.076, 3.552, 2.83], [-6.152, -1.776, 2.83], [-1.538, 6.215, 2.83], [-3.076, -1.776, 2.83], [-4.614, 0.888, 2.83], [-6.152, 3.552, 2.83], [-1.537, 0.891, 4.728], [-3.073, 3.552, 4.727], [-6.147, -1.774, 4.731], [-1.54, 6.218, 4.729], [-3.076, -1.773, 4.731], [-4.616, 0.888, 4.728], [-6.151, 3.55, 4.728], [-6.148, -3.551, 5.348], [-1.535, 4.442, 5.345], [-4.612, -0.882, 5.356], [-6.154, 1.773, 5.35], [-1.54, -0.882, 5.351], [-3.078, 1.774, 5.344], [-4.611, 4.439, 5.343], [-4.607, 4.433, 7.23], [-3.079, 1.771, 7.235], [-1.536, 4.441, 7.238], [-6.143, -3.551, 7.247], [-6.156, 1.766, 7.246], [-1.543, -0.876, 7.249], [-4.609, -0.876, 7.258], [-1.55, 2.663, 7.844], [-4.589, -2.656, 7.854], [-3.076, 5.334, 7.854], [-7.686, 2.657, 7.862], [-4.616, 2.656, 7.866], [-6.157, -0.005, 7.888], [-3.074, 0.013, 7.898], [-1.55, 2.646, 9.74], [-3.072, 5.349, 9.736], [-4.572, -2.654, 9.755], [-4.627, 2.64, 9.75], [-7.689, 2.664, 9.787], [-6.171, -0.009, 9.814], [-3.082, 0.024, 9.828], [-6.128, -3.524, 10.226], [-1.594, 4.405, 10.387], [-4.577, 4.421, 10.416], [-4.616, -0.898, 10.41], [-1.536, -0.891, 10.425], [-6.155, 1.771, 10.444], [-3.093, 1.825, 10.471], [-6.032, -3.388, 11.757], [-2.955, -0.084, 12.65], [-6.341, -0.578, 12.701], [-7.171, 2.958, 12.785], [-4.794, 0.644, 12.88], [-3.573, 3.759, 12.887], [-1.339, 1.145, 12.9], [-2.167, 5.23, 12.943], [-1.618, 3.224, 12.952], [-5.185, 2.511, 12.992], [-5.618, 4.391, 12.991], [-4.471, -1.425, 12.991], [-1.092, -0.812, 13.092], [-6.176, -1.794, 14.535], [-5.771, -3.873, 14.571], [-2.735, -1.158, 14.585], [-4.266, -2.494, 14.586], [-3.064, 0.803, 14.588], [-1.526, 2.152, 14.607], [-3.883, 4.796, 14.625], [-5.01, 1.49, 14.635], [-6.568, 0.158, 14.631], [-6.941, 2.142, 14.648], [-2.359, 6.138, 14.653], [-3.471, 2.792, 14.674], [-4.838, 0.47, 16.397], [-5.607, 4.477, 16.385], [-2.144, 5.125, 16.424], [-1.379, 1.14, 16.383], [-6.375, -0.865, 16.362], [-5.608, -4.835, 16.375], [-3.691, 3.806, 16.397], [-2.919, -0.188, 16.357], [-1.761, 3.137, 16.389], [-0.998, -0.842, 16.416], [-5.231, 2.479, 16.404], [-4.455, -1.514, 16.386], [-3.497, 2.796, 18.138], [-2.726, -1.186, 18.132], [-6.956, 2.15, 18.146], [-6.191, -1.86, 18.132], [-5.042, 1.467, 18.143], [-4.265, -2.514, 18.144], [-2.338, 6.141, 18.16], [-1.578, 2.134, 18.144], [-6.573, 0.13, 18.142], [-5.802, -3.848, 18.143], [-3.882, 4.814, 18.145], [-3.114, 0.803, 18.133], [-2.144, 5.132, 19.91], [-1.38, 1.139, 19.912], [-5.606, 4.478, 19.914], [-4.841, 0.461, 19.891], [-3.686, 3.804, 19.882], [-2.918, -0.195, 19.89], [-5.608, -4.838, 19.908], [-6.378, -0.875, 19.899], [-5.229, 2.478, 19.891], [-4.452, -1.528, 19.917], [-0.991, -0.852, 19.915], [-1.764, 3.127, 19.916], [-6.942, 2.124, 21.635], [-6.177, -1.832, 21.714], [-2.736, -1.197, 21.643], [-3.452, 2.779, 21.598], [-2.353, 6.138, 21.691], [-1.532, 2.132, 21.688], [-4.273, -2.524, 21.707], [-5.008, 1.468, 21.644], [-3.898, 4.808, 21.616], [-3.075, 0.808, 21.638], [-5.772, -3.887, 21.743], [-6.571, 0.157, 21.615]]}, "structure_relaxed_in_r2scan": {"lattice_angstrom": [[-1.538, 7.991, 0.0], [-6.152, -5.327, 0.0], [0.291, 2.292, 37.804]], "species": ["Hf", "Hf", "Hf", "H", "H", "H", "H", "H", "Hf", "H", "H", "H", "H", "H", "H", "H", "H", "H", "H", "Hf", "Hf", "Hf", "Hf", "C", "C", "C", "C", "C", "C", "C", "Si", "Si", "Si", "Si", "Si", "Si", "Si", "C", "C", "C", "C", "C", "C", "C", "Si", "Si", "Si", "Si", "Si", "Si", "Si", "C", "C", "C", "C", "C", "C", "C", "Si", "Si", "Si", "Si", "Si", "Si", "Si", "C", "C", "C", "C", "C", "C", "C", "Si", "Si", "Si", "Si", "Si", "Si", "Si", "C", "C", "C", "C", "C", "C", "C", "Si", "Si", "Si", "Si", "Si", "Si", "Si", "C", "C", "C", "C", "C", "C", "C", "Si", "Si", "Si", "Si", "Si", "Si", "Si", "C", "C", "C", "C", "C", "C", "C", "Si", "Si", "Si", "Si", "Si", "Si", "Si", "C", "C", "C", "C", "C", "C", "C", "Si", "Si", "Si", "Si", "Si", "Si", "Si", "C", "C", "C", "C", "C", "C", "C", "Si", "Si", "Si", "Si", "Si", "Si", "Si", "H", "Hf", "Hf", "Hf", "H", "Hf", "H", "H", "H", "H", "H", "H", "H", "H", "H", "H", "Hf", "H", "Hf", "H", "Hf", "H", "H", "Hf", "H", "H", "H", "H", "H", "Hf", "Hf", "Hf", "Hf", "H", "H", "H", "H", "H", "H", "H", "H", "Hf", "Hf", "Hf", "Hf", "H", "H", "H", "H", "H", "H", "H", "H", "Hf", "Hf", "Hf", "Hf", "H", "H", "H", "H", "H", "H", "H", "H", "Hf", "Hf", "Hf", "Hf", "H", "H", "H", "H"], "cartesian_positions_angstrom": [[-3.974, 1.477, -14.274], [-3.158, -2.496, -14.243], [-0.536, 2.289, -14.216], [-5.909, 2.172, -14.19], [-2.009, 0.838, -14.205], [-5.072, -1.808, -14.223], [-4.747, -3.821, -14.192], [-1.599, -1.153, -14.165], [-1.235, 6.08, -14.228], [-5.479, 0.121, -14.148], [-2.48, 2.857, -14.179], [-2.806, 4.774, -14.104], [-0.861, 3.966, -12.917], [-4.318, 2.503, -12.745], [-7.548, 1.75, -12.6], [-3.748, 0.522, -12.636], [-3.174, -1.52, -12.569], [-4.62, 4.509, -12.551], [-0.366, 1.359, -12.559], [-1.734, -0.113, -12.344], [-5.049, -0.929, -12.25], [-6.181, 3.324, -12.229], [-2.868, 3.617, -12.035], [-4.656, -2.657, -10.462], [-3.029, 5.287, -10.418], [-4.625, 2.741, -10.453], [-0.018, 0.025, -10.463], [-1.617, 2.686, -10.394], [-3.056, -0.067, -10.402], [-6.067, -0.054, -10.377], [-6.136, 1.73, -9.834], [-6.212, -3.514, -9.818], [-3.114, 1.743, -9.8], [-4.629, 4.492, -9.78], [-1.477, 4.451, -9.741], [-1.504, -0.961, -9.75], [-4.568, -0.93, -9.662], [-6.15, 1.781, -7.914], [-6.168, -3.545, -7.902], [-3.098, 1.769, -7.893], [-4.62, 4.455, -7.879], [-1.528, 4.44, -7.854], [-1.524, -0.897, -7.869], [-4.599, -0.902, -7.814], [-6.163, 3.558, -7.272], [-3.082, 3.551, -7.26], [-1.544, 0.89, -7.261], [-1.524, 6.216, -7.242], [-4.621, 0.894, -7.242], [-6.156, -1.789, -7.227], [-3.06, -1.783, -7.215], [-1.542, 0.888, -5.359], [-3.078, 3.55, -5.358], [-6.152, -1.78, -5.34], [-1.532, 6.218, -5.349], [-3.068, -1.778, -5.333], [-4.619, 0.89, -5.349], [-6.156, 3.551, -5.364], [-6.153, -3.555, -4.726], [-1.539, 4.439, -4.725], [-4.614, -0.888, -4.722], [-6.152, 1.779, -4.723], [-1.534, -0.886, -4.722], [-3.077, 1.776, -4.727], [-4.615, 4.434, -4.726], [-6.152, -3.552, -2.836], [-1.538, 4.44, -2.836], [-4.614, -0.888, -2.836], [-6.152, 1.776, -2.836], [-1.538, -0.888, -2.836], [-3.076, 1.776, -2.836], [-4.614, 4.44, -2.836], [-4.614, -2.664, -2.205], [-6.152, 0.0, -2.205], [-3.076, 0.0, -2.205], [-4.614, 2.664, -2.205], [0.0, 0.0, -2.205], [-1.538, 2.664, -2.205], [-3.076, 5.327, -2.205], [-4.614, -2.664, -0.312], [-6.152, 0.0, -0.312], [-3.076, 0.0, -0.312], [-4.614, 2.664, -0.312], [0.0, 0.0, -0.312], [-1.538, 2.664, -0.312], [-3.076, 5.327, -0.312], [-6.152, -3.552, 0.312], [-1.538, 4.44, 0.312], [-4.614, -0.888, 0.312], [-6.152, 1.776, 0.312], [-1.538, -0.888, 0.312], [-3.076, 1.776, 0.312], [-4.614, 4.44, 0.312], [-6.152, -3.552, 2.199], [-1.538, 4.44, 2.199], [-4.614, -0.888, 2.199], [-6.152, 1.776, 2.199], [-1.538, -0.888, 2.199], [-3.076, 1.776, 2.199], [-4.614, 4.44, 2.199], [-1.538, 0.888, 2.83], [-3.076, 3.552, 2.83], [-6.152, -1.776, 2.83], [-1.538, 6.215, 2.83], [-3.076, -1.776, 2.83], [-4.614, 0.888, 2.83], [-6.152, 3.552, 2.83], [-1.537, 0.892, 4.723], [-3.075, 3.553, 4.726], [-6.151, -1.769, 4.726], [-1.542, 6.218, 4.722], [-3.08, -1.773, 4.725], [-4.613, 0.888, 4.723], [-6.15, 3.555, 4.722], [-6.148, -3.544, 5.35], [-1.54, 4.444, 5.356], [-4.614, -0.882, 5.362], [-6.154, 1.776, 5.345], [-1.545, -0.884, 5.352], [-3.076, 1.776, 5.354], [-4.612, 4.442, 5.357], [-4.608, 4.442, 7.246], [-3.079, 1.775, 7.243], [-1.539, 4.444, 7.245], [-6.144, -3.539, 7.239], [-6.157, 1.774, 7.224], [-1.551, -0.88, 7.24], [-4.614, -0.877, 7.263], [-1.546, 2.667, 7.87], [-4.594, -2.654, 7.887], [-3.073, 5.338, 7.886], [-7.692, 2.664, 7.841], [-4.623, 2.657, 7.877], [-6.162, 0.009, 7.891], [-3.08, 0.012, 7.904], [-1.545, 2.654, 9.762], [-3.067, 5.352, 9.776], [-4.584, -2.657, 9.797], [-4.636, 2.647, 9.745], [-7.698, 2.676, 9.721], [-6.177, 0.019, 9.802], [-3.092, 0.019, 9.843], [-6.138, -3.548, 10.258], [-1.571, 4.414, 10.445], [-4.573, 4.403, 10.47], [-4.648, -0.88, 10.452], [-1.516, -0.865, 10.434], [-6.18, 1.809, 10.476], [-3.103, 1.828, 10.496], [-6.055, -3.506, 11.794], [-2.918, -0.114, 12.741], [-6.326, -0.672, 12.891], [-7.105, 2.878, 12.935], [-4.786, 0.546, 13.055], [-3.547, 3.726, 12.935], [-1.304, 1.07, 13.087], [-2.14, 5.166, 13.08], [-1.585, 3.146, 13.067], [-5.121, 2.449, 13.138], [-5.589, 4.37, 13.104], [-4.415, -1.505, 13.068], [-1.037, -0.902, 13.147], [-6.128, -1.832, 14.651], [-5.74, -3.888, 14.706], [-2.686, -1.181, 14.707], [-4.222, -2.518, 14.7], [-3.011, 0.766, 14.723], [-1.496, 2.139, 14.731], [-3.85, 4.762, 14.706], [-4.958, 1.423, 14.777], [-6.52, 0.114, 14.784], [-6.9, 2.093, 14.801], [-2.322, 6.092, 14.766], [-3.433, 2.763, 14.767], [-4.793, 0.432, 16.552], [-5.56, 4.452, 16.52], [-2.096, 5.102, 16.552], [-1.338, 1.115, 16.526], [-6.327, -0.898, 16.515], [-5.573, -4.855, 16.504], [-3.645, 3.78, 16.512], [-2.873, -0.218, 16.502], [-1.727, 3.115, 16.534], [-0.95, -0.862, 16.539], [-5.186, 2.46, 16.541], [-4.411, -1.543, 16.52], [-3.458, 2.781, 18.27], [-2.678, -1.209, 18.278], [-6.914, 2.127, 18.278], [-6.142, -1.882, 18.283], [-5.004, 1.442, 18.286], [-4.226, -2.534, 18.273], [-2.3, 6.116, 18.281], [-1.54, 2.118, 18.284], [-6.539, 0.113, 18.278], [-5.774, -3.866, 18.275], [-3.85, 4.79, 18.265], [-3.081, 0.786, 18.278], [-2.118, 5.128, 20.054], [-1.348, 1.12, 20.058], [-5.576, 4.463, 20.062], [-4.81, 0.451, 20.042], [-3.662, 3.798, 20.038], [-2.891, -0.218, 20.042], [-5.583, -4.854, 20.043], [-6.351, -0.888, 20.055], [-5.203, 2.46, 20.039], [-4.436, -1.541, 20.058], [-0.965, -0.868, 20.043], [-1.748, 3.118, 20.064], [-6.924, 2.1, 21.77], [-6.172, -1.843, 21.85], [-2.724, -1.216, 21.792], [-3.442, 2.77, 21.749], [-2.336, 6.134, 21.825], [-1.524, 2.119, 21.819], [-4.256, -2.528, 21.831], [-5.003, 1.449, 21.808], [-3.884, 4.8, 21.767], [-3.07, 0.795, 21.783], [-5.77, -3.895, 21.857], [-6.561, 0.155, 21.762]]}}], "notes_on_the_results": {"notes": ["the search could add or remove atoms at the chemical potentials given, as if from a reservoir, and the interface energy includes what that gained; had the two crystals been their only source, with pure elements left over, the same cells would give 2.13 J/m², or less if those elements reacted in turn", "the learned potential has this contact's own cell up to 5% from r²SCAN's, so its choice of cells, and the strain energy that the interface energy rests on, are less sure"]}, "run_times": ["structure search with the learned potential PET-MAD, 5 runs (222 to 282 atoms): 1,706 to 2,537 s each on 16 vCPUs (AMD EPYC).", "r²SCAN relaxation in our DFT code, 4 runs (222 to 282 atoms): 426 to 683 s each on 16 vCPUs (AMD EPYC, Intel Xeon).", "r²SCAN single point in our DFT code (255 atoms): 2,123 s on 16 vCPUs (AMD EPYC).", "r²SCAN single point in our DFT code, 3 runs (222 to 282 atoms): 264 to 364 s each on 16 vCPUs (AMD EPYC, Intel Xeon)."]}